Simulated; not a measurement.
{"material": "amorphous SiO₂/largely crystalline HfO₂ with an oxide layer of 50% Mo and 50% Tm", "family": "dipole layers between amorphous silica and largely crystalline hafnia", "design": {"dopant": "Mo", "codopant": "Tm", "share": 50}, "added_cations_1e14_per_cm2": {"Mo": 3.63, "Tm": 3.63}, "method": "Learned potentials made this structure. NEP89 quenched the two films, and PET-MAD relaxed them, and then, with every mass set to 25 u, melted the middle of the stack at 5000 K, held it at 3200 K for 4.5 ps, cooled it to 1400 K in 9 ps and then to 100 K, and relaxed it. r²SCAN in our DFT code at 500 eV (PAW, Γ point, dipole correction) then relaxed it for up to 12 steps, towards 0.12 eV/Å. Atoms tagged 0 stayed where the potentials put them, and those tagged 2 moved as one body. The undoped stacks' and crystalline oxides' values were calculated beforehand in our DFT code, with the same PAW files. A threshold shift is the vacuum step of a blank, which is the same stack with a layer of HfO₂, less this stack's. The learned potential is poor for open 4f shells, so it melted Lu in place of Tm, and only the DFT relaxation tells the two apart. There Tm is trivalent, with its 4f electrons held in the core, so their levels are left out of the gap.", "check_against_measurements": "This method missed its check: for six elements, differences between mean shifts were 0.32 V off, where 0.25 was allowed and predicting no change gives 0.44. That supports a large change's direction, and not its size. The other quantities are unchecked. No measured shift was compared for Mo. No measured shift was compared for Tm.", "limits": "There is no silicon channel, gate metal or fixed charge, and the layer was put at the interface by hand. The potentials have no explicit long-range electrostatics. PET-MAD's energies favour large dipoles more than r²SCAN's do, so it probably exaggerates differences between layers. The slab's free faces can set its gap. The melt's height is fixed by an assumed volume for each oxide, which the added thickness mostly repeats.", "note": "This is one small glass. Its step scatters from glass to glass by 0.6 to 1.2 V, depending on the layer, so only the mean of many is a prediction. A state's shares are as our DFT code divides it among the atoms, and another division would give other shares.", "caution": "Some of these results are doubtful; see the notes after them.", "zero_of_the_shifts": "The blank only adds HfO₂ to HfO₂, which should shift nothing, yet its vacuum step lies 0.26 ± 0.05 V from that of the stack with no layer, for an unknown cause. So the zero of these shifts is unsure by about that much, and those from the blank were mostly more negative than the measured ones. This layer's mean shift is negative from the blank and positive from the stack with no layer, so the calculation doesn't show which way it moves a threshold.", "threshold_shift_of_all_cells_V": {"mean": -0.023, "standard_error": 0.073, "cells": 126, "mean_from_the_stack_with_no_layer": 0.239}, "r2SCAN": {"vacuum_step_hafnia_less_silica_eV": -1.86, "slab_gap_eV": 2.53, "highest_filled_state_shares": {"O": 0.96, "Si": 0.04, "Hf": 0.0, "Tm": 0.0, "Mo": 0.0}, "lowest_empty_state_shares": {"O": 0.35, "Si": 0.0, "Hf": 0.03, "Tm": 0.01, "Mo": 0.61}, "threshold_shift_V": 1.086, "largest_force_left_eV_per_angstrom": 0.048, "dopants": {"Mo": {"effective_coordination_number": 3.99, "oxygen_bond_angstrom": 1.789, "share_of_its_oxygens_on_Si": 0.06, "share_of_its_oxygens_on_Hf": 0.47}, "Tm": {"effective_coordination_number": 5.84, "oxygen_bond_angstrom": 2.237, "share_of_its_oxygens_on_Si": 0.13, "share_of_its_oxygens_on_Hf": 0.7}}, "Si_O_Si_bridges": 45, "oxygens_on_one_Si": 6, "O_O_bonds": 0}, "structure_from_the_learned_potentials": {"cell_angstrom": [10.5, 10.5, 30.0], "elements": "O O O O O O Si O O O O Si O Si O O O O O O Si Si O O O Si O O Si Si O O Si O O O Si Si O O O Si O Si O Si O O O O O Si Si Si O O Si Si O Si O Si O Si O O O Si O O O Si O O O Hf O O O Hf Hf Hf O O O Hf Hf O O O O O O O O O O O Hf O O Hf O Hf O Hf O O Hf Hf O O Hf O O Hf Hf Hf O O O O O Hf Hf Hf O O O O O O Hf O O O Hf Hf O O Hf Hf O O O Tm Tm Mo O Tm O O Mo O Mo O O Tm O O O O O O O O Mo O O O", "tags": "10001101011011010100010001101011110100110100101110011000110110110010001012112222121121221212222111111221211221212112211222212111121221121112221211111111111111111111111111", "positions_angstrom": [[0.257, 5.051, 12.843], [0.661, 9.747, 8.247], [6.392, 0.08, 5.982], [7.056, 6.276, 7.872], [8.96, 1.475, 11.904], [6.668, 4.447, 9.848], [3.548, 4.322, 8.493], [1.238, 10.041, 13.705], [1.014, 5.761, 5.624], [1.72, 9.362, 10.948], [5.831, 7.629, 12.952], [2.032, 4.522, 5.923], [3.642, 6.775, 11.744], [6.483, 9.329, 10.031], [0.21, 8.219, 6.129], [8.753, 2.046, 9.504], [8.786, 9.761, 6.971], [3.669, 5.408, 9.636], [6.623, 9.384, 8.396], [3.448, 2.837, 9.141], [7.683, 5.137, 8.802], [4.556, 8.078, 12.039], [4.848, 4.446, 7.524], [6.923, 8.059, 6.046], [3.56, 4.6, 5.271], [10.198, 6.508, 9.576], [4.959, 4.526, 11.817], [0.083, 6.417, 8.035], [1.519, 10.262, 9.588], [8.781, 2.547, 7.996], [7.557, 8.266, 10.618], [2.466, 4.304, 11.728], [1.846, 9.03, 12.561], [3.455, 8.994, 12.818], [0.452, 0.403, 5.868], [0.094, 3.304, 10.934], [10.4, 6.648, 6.425], [6.131, 1.59, 6.549], [0.855, 5.748, 10.382], [7.361, 5.021, 12.48], [1.228, 3.154, 5.474], [0.909, 4.553, 11.464], [7.602, 1.926, 7.108], [0.953, 1.858, 6.435], [10.058, 7.998, 10.21], [5.069, 4.354, 5.917], [8.782, 5.792, 9.801], [5.068, 8.786, 10.649], [6.61, 2.597, 11.69], [2.431, 1.623, 7.044], [10.278, 2.245, 7.489], [9.884, 1.897, 10.66], [7.32, 1.184, 11.907], [3.51, 1.493, 8.236], [5.62, 2.829, 5.597], [5.017, 1.381, 7.703], [8.97, 8.314, 11.379], [6.476, 4.16, 11.457], [8.871, 6.285, 5.939], [3.677, 5.258, 11.247], [0.601, 0.965, 10.165], [7.275, 6.494, 6.28], [9.018, 6.998, 12.429], [10.396, 6.547, 13.27], [2.263, 4.556, 7.535], [8.531, 4.134, 7.864], [6.841, 0.276, 10.636], [10.399, 9.663, 6.801], [6.222, 5.468, 5.525], [3.064, 0.186, 9.046], [1.043, 7.626, 12.923], [7.186, 9.444, 6.861], [5.737, 1.432, 19.022], [4.123, 10.264, 24.717], [7.694, 6.78, 21.025], [9.337, 8.316, 20.556], [9.359, 2.617, 22.715], [7.619, 7.824, 24.671], [7.625, 10.267, 24.72], [5.87, 3.865, 24.299], [5.917, 2.659, 20.596], [7.622, 1.206, 23.194], [2.581, 1.562, 19.058], [9.177, 1.926, 18.777], [4.121, 2.571, 24.666], [9.174, 2.826, 20.574], [4.125, 6.451, 23.194], [9.372, 0.087, 22.906], [8.814, 5.121, 17.164], [4.12, 5.014, 24.725], [9.549, 7.122, 18.889], [2.365, 2.611, 22.714], [0.626, 5.011, 24.729], [9.367, 7.865, 22.714], [5.874, 0.088, 22.902], [0.645, 6.79, 21.036], [0.606, 1.765, 20.868], [4.261, 9.24, 20.733], [2.531, 2.78, 20.589], [5.647, 9.333, 18.439], [4.333, 3.912, 20.453], [5.875, 9.116, 24.292], [5.868, 2.614, 22.711], [3.982, 5.547, 19.301], [7.62, 5.016, 24.729], [0.643, 5.853, 19.25], [2.466, 6.909, 19.111], [0.616, 2.569, 24.67], [9.369, 3.866, 24.304], [5.923, 7.947, 20.602], [5.874, 5.335, 22.909], [2.022, 4.385, 19.564], [7.622, 6.454, 23.199], [4.042, 6.691, 21.103], [4.125, 1.395, 21.079], [2.376, 9.113, 24.292], [0.626, 6.448, 23.197], [9.272, 6.94, 16.576], [6.211, 4.227, 18.012], [2.381, 7.86, 22.707], [7.615, 2.573, 24.672], [4.129, 7.822, 24.665], [9.374, 5.339, 22.917], [2.4, 8.216, 20.634], [4.122, 1.202, 23.192], [7.277, 6.571, 13.709], [5.71, 6.534, 19.196], [9.198, 9.468, 12.425], [9.791, 4.522, 19.809], [0.631, 7.819, 24.664], [7.633, 1.424, 21.028], [2.374, 5.333, 22.907], [9.373, 9.118, 24.297], [7.413, 10.293, 16.631], [6.665, 5.474, 15.256], [0.624, 10.26, 24.723], [4.116, 0.172, 19.323], [0.737, 0.28, 19.269], [0.814, 6.185, 17.106], [2.37, 0.085, 22.903], [0.621, 1.201, 23.196], [2.372, 3.865, 24.299], [5.172, 8.44, 15.776], [5.875, 7.864, 22.707], [2.394, 5.588, 14.721], [7.638, 0.292, 18.974], [9.825, 2.437, 16.696], [6.465, 8.759, 16.801], [1.163, 3.531, 16.294], [7.75, 5.546, 19.061], [7.862, 8.122, 15.169], [9.712, 6.344, 14.712], [0.958, 10.214, 15.619], [0.586, 0.709, 17.289], [2.046, 5.074, 16.284], [0.664, 9.35, 20.883], [10.011, 0.965, 15.109], [8.476, 10.135, 14.295], [7.437, 7.398, 17.532], [7.47, 9.243, 20.495], [5.099, 3.185, 15.681], [2.596, 10.145, 16.052], [7.416, 3.93, 20.489], [6.958, 0.547, 13.322], [7.809, 2.736, 16.017], [0.076, 8.728, 16.037], [6.498, 3.925, 16.252], [2.378, 9.584, 19.036], [9.509, 9.763, 19.072], [3.536, 5.132, 17.29]]}, "structure_after_r2SCAN": {"cell_angstrom": [10.5, 10.5, 30.0], "elements": "O O O O O O Si O O O O Si O Si O O O O O O Si Si O O O Si O O Si Si O O Si O O O Si Si O O O Si O Si O Si O O O O O Si Si Si O O Si Si O Si O Si O Si O O O Si O O O Si O O O Hf O O O Hf Hf Hf O O O Hf Hf O O O O O O O O O O O Hf O O Hf O Hf O Hf O O Hf Hf O O Hf O O Hf Hf Hf O O O O O Hf Hf Hf O O O O O O Hf O O O Hf Hf O O Hf Hf O O O Tm Tm Mo O Tm O O Mo O Mo O O Tm O O O O O O O O Mo O O O", "tags": "10001101011011010100010001101011110100110100101110011000110110110010001012112222121121221212222111111221211221212112211222212111121221121112221211111111111111111111111111", "positions_angstrom": [[0.349, 5.131, 12.824], [0.661, 9.747, 8.247], [6.392, 0.08, 5.982], [7.056, 6.276, 7.872], [8.971, 1.51, 11.928], [6.677, 4.464, 9.869], [3.548, 4.322, 8.493], [1.283, 10.275, 13.47], [1.014, 5.761, 5.624], [1.776, 9.342, 10.857], [5.85, 7.68, 12.911], [2.032, 4.522, 5.923], [3.656, 6.84, 11.692], [6.508, 9.382, 10.022], [0.21, 8.219, 6.129], [8.783, 2.082, 9.523], [8.786, 9.761, 6.971], [3.702, 5.411, 9.631], [6.623, 9.384, 8.396], [3.448, 2.837, 9.141], [7.683, 5.137, 8.802], [4.574, 8.132, 12.004], [4.848, 4.446, 7.524], [6.923, 8.059, 6.046], [3.56, 4.6, 5.271], [10.213, 6.472, 9.562], [5.01, 4.622, 11.856], [0.083, 6.417, 8.035], [1.526, 10.27, 9.551], [8.781, 2.547, 7.996], [7.608, 8.35, 10.619], [2.53, 4.324, 11.721], [1.912, 9.142, 12.468], [3.511, 9.091, 12.772], [0.452, 0.403, 5.868], [0.148, 3.283, 11.01], [10.4, 6.648, 6.425], [6.131, 1.59, 6.549], [0.878, 5.711, 10.349], [7.414, 5.135, 12.486], [1.228, 3.154, 5.474], [0.972, 4.553, 11.463], [7.602, 1.926, 7.108], [0.953, 1.858, 6.435], [10.112, 7.984, 10.114], [5.069, 4.354, 5.917], [8.787, 5.785, 9.807], [5.104, 8.824, 10.621], [6.645, 2.673, 11.769], [2.431, 1.623, 7.044], [10.278, 2.245, 7.489], [9.917, 1.904, 10.673], [7.313, 1.229, 11.888], [3.51, 1.493, 8.236], [5.62, 2.829, 5.597], [5.017, 1.381, 7.703], [9.067, 8.37, 11.279], [6.52, 4.237, 11.491], [8.871, 6.285, 5.939], [3.721, 5.308, 11.243], [0.611, 0.962, 10.162], [7.275, 6.494, 6.28], [9.113, 7.086, 12.367], [10.519, 6.656, 13.175], [2.263, 4.556, 7.535], [8.531, 4.134, 7.864], [6.83, 0.357, 10.597], [10.399, 9.663, 6.801], [6.222, 5.468, 5.525], [3.064, 0.186, 9.046], [1.148, 7.742, 12.864], [7.186, 9.444, 6.861], [6.235, 1.984, 18.68], [4.617, 10.916, 24.394], [8.182, 7.425, 20.73], [9.826, 8.924, 20.235], [9.853, 3.27, 22.393], [8.113, 8.476, 24.349], [8.119, 10.919, 24.397], [6.364, 4.518, 23.977], [6.408, 3.312, 20.2], [8.116, 1.859, 22.872], [3.059, 2.161, 18.743], [9.75, 2.469, 18.49], [4.614, 3.224, 24.344], [9.68, 3.39, 20.288], [4.619, 7.104, 22.871], [9.866, 0.74, 22.583], [9.275, 5.56, 17.068], [4.613, 5.667, 24.402], [10.026, 7.676, 18.618], [2.859, 3.264, 22.391], [1.119, 5.663, 24.406], [9.861, 8.518, 22.391], [6.368, 0.741, 22.579], [1.144, 7.42, 20.73], [1.109, 2.352, 20.593], [4.741, 9.871, 20.43], [3.021, 3.379, 20.272], [6.104, 9.858, 18.149], [4.779, 4.539, 20.247], [6.368, 9.769, 23.969], [6.362, 3.267, 22.388], [4.456, 6.129, 19.023], [8.114, 5.668, 24.406], [1.124, 6.428, 18.978], [2.944, 7.496, 18.802], [1.109, 3.221, 24.347], [9.863, 4.518, 23.981], [6.395, 8.586, 20.272], [6.368, 5.988, 22.587], [2.517, 4.965, 19.218], [8.116, 7.107, 22.876], [4.51, 7.333, 20.791], [4.634, 2.023, 20.74], [2.87, 9.766, 23.969], [1.12, 7.101, 22.874], [9.66, 7.389, 16.387], [6.542, 4.632, 18.109], [2.875, 8.513, 22.384], [8.108, 3.225, 24.349], [4.623, 8.474, 24.342], [9.867, 5.991, 22.594], [2.888, 8.827, 20.305], [4.616, 1.855, 22.869], [7.365, 6.751, 13.643], [6.182, 7.103, 18.947], [9.438, 9.564, 12.208], [10.317, 5.114, 19.646], [1.124, 8.472, 24.341], [8.103, 2.027, 20.679], [2.867, 5.986, 22.584], [9.867, 9.77, 23.974], [7.879, 10.687, 16.286], [6.831, 5.681, 15.266], [1.117, 10.913, 24.4], [4.599, 0.778, 19.006], [1.214, 0.88, 18.974], [1.291, 6.705, 16.826], [2.864, 0.738, 22.58], [1.115, 1.853, 22.874], [2.865, 4.517, 23.977], [5.542, 8.847, 15.56], [6.368, 8.516, 22.384], [2.825, 6.008, 14.45], [8.137, 0.858, 18.59], [10.269, 2.993, 16.391], [6.88, 9.192, 16.522], [1.677, 4.026, 16.102], [8.218, 6.107, 18.901], [8.144, 8.382, 14.919], [9.954, 6.514, 14.649], [1.243, 10.656, 15.382], [1.068, 1.262, 16.962], [2.53, 5.579, 16.047], [1.149, 9.978, 20.572], [10.368, 1.47, 14.837], [8.893, 10.446, 14.044], [7.875, 7.892, 17.345], [7.96, 9.852, 20.132], [5.351, 3.329, 15.877], [2.903, 10.46, 15.632], [7.956, 4.528, 20.338], [7.072, 0.511, 13.285], [8.087, 3.096, 16.101], [0.256, 9.226, 15.846], [6.718, 4.198, 16.328], [2.859, 10.184, 18.718], [10.017, 10.325, 18.734], [4.064, 5.683, 16.998]]}, "notes_on_the_results": {"known_limit": "Where our DFT code holds a lanthanide's 4f shell in the core, it uses pslibrary's PAW files with an added f projector. That projector was set by agreement with VASP, so a repeat in VASP isn't wholly independent. "}, "run_times": ["melt and quench of 2 cells with the learned potential PET-MAD, 64 runs (170 atoms): 2,460 to 6,256 s each on 4 vCPUs (AMD EPYC, Intel Xeon).", "r²SCAN relaxation in our DFT code, 127 runs (170 atoms): 142 to 1,276 s each on 16 vCPUs (AMD EPYC, Intel Xeon).", "HSE06 single point in our DFT code, 4 runs (170 atoms): 620 to 1,234 s each on 16 vCPUs (AMD EPYC, Intel Xeon)."]}